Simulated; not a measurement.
{"formula": "Ca2Ag3USe6", "space_group": "C2/m", "property": "magnetic ground state among collinear orders", "method": {"name": "r²SCAN+rVV10", "program": "dft", "known_error": "On compounds of Ce, Yb and the actinides in our tests, it told rightly whether a magnet has a net moment or is an antiferromagnet in 29 of 41, and gave moments to 30 of 43 that have no magnetic order. Its competing phases and elements may have used any of our builds. Put on one zero, their energies agreed within 0.13 meV per atom in nine of ten, but about one magnetic run in fifty ended in another state."}, "notes": ["The moments are spins alone, and a site's is that within a sphere whose radius is about 0.4 of its atom's shortest bond.", "A label such as Se1 counts that element's sites, in the structure's order.", "The values with spin–orbit coupling rest on a further run, with no atom moved and the spins started along c. All the others leave it out. A small change in an actinide's spin doesn't show that the coupling matters little.", "A partly filled 5f shell has several states in r²SCAN, and a calculation can end in one that is up to 0.1 eV per atom above the lowest, with another gap and another ranking of the magnetic orders.", "The moments on uranium are the spins alone, without the orbital moment, which opposes the spin and is usually as large or larger. The real moments on uranium, and their order, may be quite different, or they may vanish.", "r²SCAN puts the filled 5f levels of uranium too high and the empty ones too low, so the real gap may be much wider than r²SCAN's."], "caution": "Some of these results are doubtful; see the notes after them.", "structure": {"cell": {"a": 7.226, "b": 12.619, "c": 6.65, "beta": 110.23}, "sites": [["Ag", "2a", 0, 0, 0], ["Ag", "4g", 0, 0.3427, 0], ["Ca", "4h", 0, 0.1692, 0.5], ["U", "2d", 0, 0.5, 0.5], ["Se", "4i", 0.2543, 0, 0.738], ["Se", "8j", 0.2397, 0.3409, 0.7546]], "relaxed_in": "r²SCAN+rVV10", "starting_structure": "a calculated one from the Alexandria database"}, "values": {"magnetic_order": "antiferromagnetic", "kind_of_order_is_decided_in_this_method": true, "net_moment_μB_per_formula_unit": 0.0, "site_moments_μB": {"U": [1.42, -1.42], "Se1": [0.05, -0.05], "Se2": [0.05, -0.05]}, "with_spin_orbit": {"sizes_of_spin_moments_μB": {"U": 1.28}}, "without_it_on_the_same_k_points": {"sizes_of_spin_moments_μB": {"U": 1.42}}, "list_of_orders": [{"order": "the ground state's order (spins opposed in all of the U–U pairs at 6.65 Å, none at 7.23 Å and all at 7.27 Å)", "energy_meV_per_magnetic_atom": -4.2}, {"order": "spins opposed in none of the U–U pairs at 6.65 Å, all at 7.23 Å and half at 7.27 Å", "energy_meV_per_magnetic_atom": -4.2}, {"order": "spins opposed in all of the U–U pairs at 6.65 Å, none at 7.23 Å and none at 7.27 Å", "energy_meV_per_magnetic_atom": -4.1}, {"order": "spins opposed in none of the U–U pairs at 6.65 Å, none at 7.23 Å and all at 7.27 Å", "energy_meV_per_magnetic_atom": -2.4}, {"order": "parallel spins", "energy_meV_per_magnetic_atom": 0}]}, "ground_state": {"method": "r²SCAN+rVV10", "program": "dft", "energy_above_hull_meV_per_atom": 31}, "notes_on_the_results": {"notes": ["By their coarse meshes of k-points, the list's energies can be several meV off.", "The crystal's relaxation moved far from the starting structure.", "Spins are opposed in all of the U–U pairs at 6.65 Å and in none at 7.23 Å. With its spins parallel, the net moment is 1.00 μB per formula unit, which counts the spin outside the spheres too.", "This is the lowest state found from seven collinear starts. The list's distances and energies, per U, are from rougher runs with fewer k-points, on the structure relaxed from parallel spins. With the full k-points, and relaxed only where that promised a gain, this state lies 4.2 meV per U below parallel spins. Relaxing this order promised next to no gain, so its structure is the one to which the parallel start relaxed. The list leaves out further states, from −2.0 up."]}}